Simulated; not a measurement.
{"formula": "Hf2AsS2", "space_group": "R-3m", "property": "relaxed structure and formation energy", "method": {"name": "r²SCAN+rVV10", "program": "dft", "known_error": "On layered crystals in our tests, it missed measured formation enthalpies by 0.08 eV per atom and volumes by 1.9% on average. Its competing phases and elements may have used any of our builds. Put on one zero, their energies agreed within 0.13 meV per atom in nine of ten, but about one magnetic run in fifty ended in another state."}, "notes": ["A learned potential took the relaxation's first steps, and DFT finished it. No distortion of lower symmetry was looked for, except any that an order of spins or orbitals brings, so the crystal may be unstable against one.", "The values with spin–orbit coupling rest on a further run, with no atom moved. All the others leave it out.", "The hull is built from a list of measured and predicted phases of these elements, in the same method. Most of those were relaxed by a learned potential and then loosely by DFT, which in a few left the potential's cell as it was.", "In our tests the cohesive energies of 22 transition metals missed by 0.4 eV per atom on average, and a compound carries its elements' errors in proportion.", "The states at the Fermi level are averaged over about 0.1 eV.", "The formation energy is relative to hcp Hf, grey As and orthorhombic S₈.", "Our list of phases has no other structure of this formula, so none was compared."], "values": {"formation_energy_eV_per_atom": -1.5, "energy_above_hull_meV_per_atom": 54, "cohesive_energy_eV_per_atom": 6.02, "band_gap_eV": 0.0, "states_at_fermi_level_per_eV_per_atom": 0.32, "unenhanced_sommerfeld_coefficient_mJ_per_K2_per_mol_of_atoms": 0.74, "density_g_per_cm3": 7.75, "volume_Å3_per_atom": 21.26, "magnetic_order": "none", "formation_energy_with_spin_orbit_eV_per_atom": -1.496, "band_gap_with_spin_orbit_eV": 0.0, "states_at_fermi_level_with_spin_orbit_per_eV_per_atom": 0.32, "dimensions_of_bonding": 2, "is_polar": false, "nearest_neighbours_Å": {"Hf–S": 2.54, "Hf–As": 2.69}, "neighbours": {"Hf": "3 S at 2.54 Å and 3 As at 2.69 Å [HfS₃As₃ octahedron, angles 87 to 93°]", "As": "6 Hf at 2.69 Å", "S": "3 Hf at 2.54 Å"}, "shortest_distances_of_other_pairs_Å": {"Hf–Hf": 3.69}, "lowest_mixture_of_other_formulas": [{"formula": "HfS2", "space_group": "P-3m1", "share_of_atoms": 0.6, "formation_energy_eV_per_atom": -1.806, "structure_is_from": "the Materials Project"}, {"formula": "HfAs", "space_group": "P6_3/mmc", "share_of_atoms": 0.4, "formation_energy_eV_per_atom": -1.174, "structure_is_from": "the Materials Project"}], "energy_above_that_mixture_meV_per_atom": 54}, "structure": {"cell": {"a": 3.691, "c": 27.031}, "sites": [["Hf", "6c", 0, 0, 0.3938], ["As", "3a", 0, 0, 0], ["S", "6c", 0, 0, 0.2215]], "relaxed_in": "r²SCAN+rVV10", "before_relaxation": {"source": "a calculated one from the Alexandria database", "space_group": "R-3m", "cell": {"a": 3.712, "c": 29.142}, "sites": [["Hf", "6c", 0, 0, 0.39], ["As", "3a", 0, 0, 0], ["S", "6c", 0, 0, 0.2289]]}}, "notes_on_the_results": {"notes": ["Through its 3 As and 3 S, Hf shares edges with 9 Hf, and corners with 3 Hf (Hf–As–Hf 180°).", "The strongest bonds, judged by their lengths, form layers, and the shortest contact between those is S–S at 3.65 Å.", "No lower state came from starting with parallel spins."]}, "run_times": {"relaxation_and_ground_state": ["The learned potential PET-MAD, first guess at the structure, which DFT may not use (5 atoms): 13 s on 4 vCPUs (AMD EPYC).", "r²SCAN+rVV10 single point, 4 runs (5 atoms): from 8 s (100 k-points, spin-polarised) to 13 s (432 k-points, spin-polarised, light settings) on 4 vCPUs (AMD EPYC), summing to 42 s.", "r²SCAN+rVV10 relaxation (5 atoms, 432 k-points, 6 steps): 16 s on 4 vCPUs (AMD EPYC).", "r²SCAN+rVV10 relaxation (5 atoms, 1,024 k-points, 4 steps): 10 s on 16 vCPUs (AMD EPYC).", "r²SCAN+rVV10 single point with band energies (5 atoms, 512 k-points, bands at 267 k-points): 7 s on 16 vCPUs (AMD EPYC).", "r²SCAN+rVV10 single point with density of states (5 atoms, 256 k-points, 2,048-point k-mesh for the density of states): 13 s on 4 vCPUs (AMD EPYC).", "r²SCAN+rVV10+SOC single point with density of states (5 atoms, 256 k-points, 2,048-point k-mesh for the density of states): 16 s on 16 vCPUs (AMD EPYC).", "Together these used 14 vCPU-minutes."]}}